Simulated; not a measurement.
{"formula": "AlPaVO6", "space_group": "P312", "property": "effective masses", "method": {"name": "r²SCAN without spin–orbit coupling or phonons, as the bare bands' conductivity masses, averaged over each edge's carriers at 300 K", "program": "The DFT code and BoltzTraP2 26.3.1"}, "notes": ["A carrier's mass is the harmonic mean over directions.", "The distance to the next band is the least at one k-point, among the states within 0.1 eV of the edge.", "The masses are averaged over magnetic domains.", "A density-of-states mass is that of one band with both spins which would hold as many carriers.", "The moments are held in their order, which a real crystal may have lost at 300 K. Another order, even of nearly the same energy, can halve or double a heavy mass.", "The calculated cell is nearly 4 copies of a smaller one. That folds the bands, so the next band can be the same one, brought from another wavevector.", "In reality an actinide's 5f bands are much changed by spin–orbit coupling and by correlation, which are left out, so the figures for any edge that is made of them are only a rough guide.", "The remaining notes are on the crystal's structure and ground state.", "Few compounds of Pa have been made, so a missing competing phase is likelier than usual.", "r²SCAN can choose the wrong magnetic order, or give one to a crystal that really has none."], "caution": "Some of these results are doubtful; see the notes after them.", "structure": {"cell": {"a": 4.945, "c": 4.759}, "sites": [["Al", "1a", 0, 0, 0], ["Pa", "1d", "1/3", "2/3", 0.5], ["V", "1e", "2/3", "1/3", 0], ["O", "6l", 0.3289, 0.0207, 0.2215]], "relaxed_in": "r²SCAN", "starting_structure": "a calculated one from the Alexandria database"}, "values": {"electron_mass_mₑ": 12, "electron_masses_by_direction_mₑ": {"in the ab plane": 10, "along c": 20}, "electron_density_of_states_mass_mₑ": 6.8, "effective_density_of_conduction_states_at_300_K_per_cm3": 4.4e+20, "distance_to_the_next_conduction_band_of_its_spin_eV": 0.0, "distance_to_the_conduction_bottom_of_the_other_spin_eV": 0.55, "hole_mass_mₑ": 6.7, "hole_masses_by_direction_mₑ": {"in the ab plane": 4.9, "along c": 23}, "hole_density_of_states_mass_mₑ": 3.3, "effective_density_of_valence_states_at_300_K_per_cm3": 1.5e+20, "distance_to_the_next_valence_band_of_its_spin_eV": 0.02, "distance_to_the_valence_top_of_the_other_spin_eV": 1.82}, "ground_state": {"method": "r²SCAN", "program": "dft", "energy_above_hull_meV_per_atom": 26, "magnetic_order": "ferromagnetic", "kind_of_order_is_decided_in_this_method": false}, "notes_on_the_results": {"notes": ["The gap of these bands, 0.63 eV, is well under HSE06's, 2.75, but HSE06 can overstate the gaps of such compounds, so either may be the nearer.", "The remaining notes are on the crystal's structure and ground state.", "A distortion to a lower symmetry strains the crystal by up to 0.7% and shifts atoms by up to 0.08 Å, which is averaged out in the structure that is given.", "Without a U, the gap in r²SCAN of a compound with moments on an open d shell can be several times too narrow."], "on_the_method": {"known_error": "We have no test on magnets or on bands as narrow as its electrons' and holes', whose masses depend strongly on the functional, and whose real carriers often hop as small polarons."}}, "run_times": {"this_property": ["r²SCAN single point with band energies, 4 runs (36 atoms, 128 k-points, spin-polarised): from 2.8 min (bands at 42 k-points) to 9.8 min (bands at 320 k-points) on 16 vCPUs, summing to 21 min.", "BoltzTraP2, band interpolation and Boltzmann transport (36 atoms, 12 bands, 282 irreducible k-points): 7 s on 4 vCPUs (Intel Xeon).", "Together these used 5.6 vCPU-hours."]}}